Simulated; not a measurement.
{"material": "amorphous CaO on GaAs", "family": "amorphous insulators on silicon, germanium and other cubic channels", "design": {"channel": "GaAs", "host": "Ca", "guest": null, "share": 0.1, "nitrogen": 0}, "what": "one periodic stack of amorphous CaO and GaAs(001), with two interfaces", "formula": "Ca71Ga48As40O83", "method": "A stack is periodic, with two abrupt interfaces on GaAs(001), and has no native oxide, interlayer, hydrogen or fixed charge. Both of the channel's faces end in Ga. The insulator has just enough extra anions to take the electrons of the faces' cut bonds. The insulator was melted and quenched between the faces by the learned potential PET-MAD, with every mass set to 25 u, under restraints that keep the channel whole, its back bonds free of anions, the anions apart and the film unpolarised. Then r²SCAN relaxed it for up to about eight steps at one k-point, with the channel's inner planes held, and lined up the two sides by the potentials at their atoms. The insulator's edges are medians over 6 cells of the glass alone, which PET-MAD quenched and r²SCAN relaxed. They are from PBE0 with 1/ε∞ of exact exchange, in one snapshot of PET-MAD's zero-point and 300 K vibrations. The channel's edges are HSE06's at r²SCAN's lattice, with the valence edge raised as spin–orbit coupling raises r²SCAN's. The code is our DFT code, but for the channel's lattice and spin–orbit shift and the glass's ε∞, which are VASP's.", "check_against_measurements": {"summary": "This method failed its check, against internal photoemission from one group on 12 channels and photoemission from seven groups on silicon. Between channels, a change in the insulator's conduction edge over the channel's valence edge was 0.68 eV off (root mean square), where 0.5 was allowed and predicting no change gives 0.70. A change of insulator was 0.69 eV off for electrons, against 0.64, and 0.87 for holes, against 0.92. Without silica, both were about twice as far off as predicting no change. Against internal photoemission, the conduction edges of insulators other than silica lay 0.5 eV too low on silicon, on average, and 0.5 eV too high on germanium. Barriers for holes were 0.7 eV too high on average, and Al₂O₃'s and HfO₂'s on silicon 0.9 to 2.3 eV too high. Nine of the alloy channels weren't compared, SiGe among them. The channel's gap, which the barrier for electrons subtracts, is unchecked, as are the density, the permittivity and the bonds.", "properties": {}}, "caveats": ["The potential feels no long-range field, and it sets where the ions near the interface end up, and so the interface's dipole. Melting eight pairs again in r²SCAN moved their mean barriers by up to 0.7 eV, and the standard errors leave that out.", "A stack has a gap if r²SCAN gives it over 0.3 eV at its one k-point. The others are averaged in, and the mean is unsound if they are the majority.", "By our own rule, a cell is partly crystallised if its cations' strongest Bragg peak is over half a perfect crystal's. Glassy ones have 0.15 to 0.4 of it, and some lie between.", "The hybrid's gaps of these glasses can miss those of real films by about 2 eV either way. Silica's is 9.9 eV against a measured 8.9 (Afanas'ev and Stesmans, 2000)."], "this_stack": {"electron_barrier_ev": 1.227, "hole_barrier_ev": 2.309, "r2scan_gap_at_one_k_point_ev": 1.566}, "mean_of_all_stacks": {"electron_barrier_ev": 1.295, "hole_barrier_ev": 2.241, "percent_with_a_gap": 100.0}, "partly_crystallised": false, "strongest_bragg_peak_of_the_cations": 0.193, "mean_atom_of_the_channel_faces": {"bonds_to_insulator_anions": 2.062, "bonds_to_insulator_cations": 0.0, "bonds_along_the_face": 0.0, "share_with_under_four_bonds": 0.0}, "largest_force_left_ev_angstrom": 0.101, "quench_ps": 13.8, "structure_from_learned_potential": {"lattice_angstrom": [[11.336, 0.0, 0.0], [0.0, 11.336, 0.0], [0.0, 0.0, 40.111]], "sites_fractional": [["Ga", 0.9933, 0.9745, 0.3768], ["Ga", 0.2581, 0.2675, 0.3582], ["Ga", 0.0254, 0.5186, 0.3545], ["Ga", 0.2433, 0.7305, 0.3493], ["Ga", 0.5409, 0.0288, 0.3502], ["Ga", 0.7342, 0.2319, 0.3534], ["Ga", 0.4686, 0.4782, 0.3496], ["Ga", 0.7805, 0.7734, 0.3601], ["As", 0.1241, 0.3711, 0.3196], ["As", 0.3758, 0.1292, 0.3202], ["As", 0.1202, 0.8839, 0.323], ["As", 0.3764, 0.6228, 0.3139], ["As", 0.6217, 0.3717, 0.3182], ["As", 0.8858, 0.1169, 0.3238], ["As", 0.644, 0.8763, 0.3191], ["As", 0.8756, 0.6262, 0.3213], ["Ga", 0.9952, 0.2447, 0.2845], ["Ga", 0.2489, 0.9996, 0.2844], ["Ga", 0.0012, 0.754, 0.2845], ["Ga", 0.2456, 0.4959, 0.2817], ["Ga", 0.498, 0.2498, 0.2822], ["Ga", 0.7612, 0.0071, 0.2835], ["Ga", 0.5082, 0.755, 0.2826], ["Ga", 0.7504, 0.5011, 0.2837], ["As", 0.125, 0.125, 0.2473], ["As", 0.375, 0.375, 0.2473], ["As", 0.125, 0.625, 0.2473], ["As", 0.375, 0.875, 0.2473], ["As", 0.625, 0.125, 0.2473], ["As", 0.875, 0.375, 0.2473], ["As", 0.625, 0.625, 0.2473], ["As", 0.875, 0.875, 0.2473], ["Ga", 0.0, 0.0, 0.212], ["Ga", 0.25, 0.25, 0.212], ["Ga", 0.0, 0.5, 0.212], ["Ga", 0.25, 0.75, 0.212], ["Ga", 0.5, 0.0, 0.212], ["Ga", 0.75, 0.25, 0.212], ["Ga", 0.5, 0.5, 0.212], ["Ga", 0.75, 0.75, 0.212], ["As", 0.125, 0.375, 0.1766], ["As", 0.375, 0.125, 0.1766], ["As", 0.125, 0.875, 0.1766], ["As", 0.375, 0.625, 0.1766], ["As", 0.625, 0.375, 0.1766], ["As", 0.875, 0.125, 0.1766], ["As", 0.625, 0.875, 0.1766], ["As", 0.875, 0.625, 0.1766], ["Ga", 0.0, 0.25, 0.1413], ["Ga", 0.25, 0.0, 0.1413], ["Ga", 0.0, 0.75, 0.1413], ["Ga", 0.25, 0.5, 0.1413], ["Ga", 0.5, 0.25, 0.1413], ["Ga", 0.75, 0.0, 0.1413], ["Ga", 0.5, 0.75, 0.1413], ["Ga", 0.75, 0.5, 0.1413], ["As", 0.125, 0.125, 0.106], ["As", 0.375, 0.375, 0.106], ["As", 0.125, 0.625, 0.106], ["As", 0.375, 0.875, 0.106], ["As", 0.625, 0.125, 0.106], ["As", 0.875, 0.375, 0.106], ["As", 0.625, 0.625, 0.106], ["As", 0.875, 0.875, 0.106], ["Ga", 0.9958, 0.0001, 0.0694], ["Ga", 0.2489, 0.2547, 0.0709], ["Ga", 0.0021, 0.4994, 0.0698], ["Ga", 0.2449, 0.7547, 0.0705], ["Ga", 0.4995, 0.9999, 0.0715], ["Ga", 0.7545, 0.2459, 0.0707], ["Ga", 0.507, 0.4977, 0.0694], ["Ga", 0.7478, 0.749, 0.0686], ["As", 0.1356, 0.3816, 0.0328], ["As", 0.3732, 0.1275, 0.0379], ["As", 0.1166, 0.8767, 0.0333], ["As", 0.3758, 0.6358, 0.0351], ["As", 0.6421, 0.3704, 0.0342], ["As", 0.871, 0.1205, 0.0308], ["As", 0.6174, 0.882, 0.0335], ["As", 0.8765, 0.6168, 0.0328], ["Ga", 0.0122, 0.2453, 0.0001], ["Ga", 0.2418, 0.0148, 0.0022], ["Ga", 0.0086, 0.7325, 0.9971], ["Ga", 0.2393, 0.5418, 0.9978], ["Ga", 0.5166, 0.2326, 0.0042], ["Ga", 0.7138, 0.0236, 0.9943], ["Ga", 0.4529, 0.7946, 0.9991], ["Ga", 0.8019, 0.4517, 0.9952], ["O", 0.9372, 0.863, 0.5488], ["O", 0.4998, 0.7962, 0.4479], ["Ca", 0.9316, 0.7885, 0.6909], ["O", 0.3139, 0.8234, 0.5075], ["Ca", 0.5016, 0.5502, 0.6262], ["O", 0.3359, 0.4114, 0.8437], ["Ca", 0.9146, 0.6214, 0.77], ["Ca", 0.7694, 0.5213, 0.3974], ["O", 0.5946, 0.1208, 0.9781], ["O", 0.2503, 0.0558, 0.8595], ["O", 0.9991, 0.9441, 0.7153], ["Ca", 0.5265, 0.24, 0.9248], ["O", 0.4293, 0.7127, 0.5888], ["O", 0.3105, 0.7664, 0.3897], ["O", 0.7408, 0.9424, 0.9555], ["O", 0.3545, 0.4411, 0.4554], ["O", 0.5231, 0.569, 0.6806], ["Ca", 0.3623, 0.548, 0.7114], ["Ca", 0.8543, 0.7052, 0.5255], ["Ca", 0.6447, 0.5933, 0.7201], ["Ca", 0.5907, 0.7091, 0.7989], ["O", 0.1723, 0.623, 0.8945], ["Ca", 0.9738, 0.2883, 0.4036], ["O", 0.7887, 0.7157, 0.8002], ["O", 0.7419, 0.3706, 0.8609], ["Ca", 0.2989, 0.5823, 0.5672], ["O", 0.4493, 0.3222, 0.9726], ["O", 0.6716, 0.4899, 0.4475], ["Ca", 0.7652, 0.011, 0.9008], ["Ca", 0.9272, 0.0861, 0.7471], ["Ca", 0.5119, 0.7512, 0.3916], ["O", 0.1758, 0.5658, 0.5193], ["Ca", 0.5351, 0.872, 0.4993], ["O", 0.9008, 0.7144, 0.4659], ["Ca", 0.0093, 0.238, 0.5027], ["O", 0.1908, 0.2101, 0.4799], ["O", 0.1449, 0.2599, 0.6617], ["O", 0.8689, 0.5708, 0.5643], ["O", 0.6299, 0.4742, 0.5896], ["O", 0.2629, 0.433, 0.747], ["O", 0.9284, 0.1069, 0.9141], ["Ca", 0.1894, 0.6784, 0.6407], ["Ca", 0.8474, 0.0098, 0.5205], ["Ca", 0.5451, 0.4106, 0.8548], ["Ca", 0.7574, 0.1545, 0.4308], ["O", 0.904, 0.8397, 0.3831], ["O", 0.1159, 0.911, 0.9164], ["Ca", 0.5263, 0.9426, 0.9415], ["Ca", 0.7305, 0.5052, 0.9077], ["O", 0.0315, 0.2614, 0.8552], ["Ca", 0.2807, 0.9853, 0.3838], ["O", 0.5901, 0.5901, 0.8419], ["O", 0.0097, 0.7591, 0.6402], ["Ca", 0.9455, 0.2578, 0.6531], ["Ca", 0.9399, 0.58, 0.614], ["O", 0.7662, 0.3195, 0.3916], ["O", 0.2975, 0.504, 0.9566], ["O", 0.9395, 0.4828, 0.8103], ["Ca", 0.255, 0.3791, 0.5064], ["Ca", 0.3143, 0.4821, 0.8985], ["O", 0.1408, 0.3701, 0.9115], ["Ca", 0.5618, 0.3615, 0.4106], ["Ca", 0.2018, 0.4007, 0.6272], ["O", 0.6311, 0.1305, 0.3765], ["Ca", 0.9903, 0.9826, 0.9523], ["O", 0.328, 0.0327, 0.4371], ["O", 0.4959, 0.5948, 0.7593], ["O", 0.574, 0.0659, 0.899], ["Ca", 0.9539, 0.2938, 0.9055], ["Ca", 0.3615, 0.4836, 0.7897], ["O", 0.1328, 0.1283, 0.9796], ["O", 0.9018, 0.2549, 0.4542], ["O", 0.4153, 0.2702, 0.5164], ["O", 0.7163, 0.5239, 0.963], ["O", 0.5148, 0.5466, 0.3887], ["Ca", 0.256, 0.2957, 0.9549], ["O", 0.8556, 0.0915, 0.799], ["Ca", 0.6831, 0.6884, 0.4566], ["Ca", 0.3333, 0.2355, 0.4429], ["Ca", 0.7958, 0.5642, 0.8406], ["O", 0.8377, 0.6469, 0.7196], ["Ca", 0.0465, 0.4679, 0.5541], ["Ca", 0.3641, 0.8841, 0.5614], ["Ca", 0.2845, 0.1293, 0.529], ["Ca", 0.0307, 0.1867, 0.5827], ["Ca", 0.7944, 0.3875, 0.4813], ["Ca", 0.7858, 0.911, 0.8195], ["O", 0.9229, 0.3583, 0.9746], ["O", 0.7106, 0.7141, 0.3977], ["Ca", 0.0395, 0.0325, 0.8683], ["O", 0.979, 0.2231, 0.7105], ["Ca", 0.1073, 0.0822, 0.4431], ["O", 0.1093, 0.9181, 0.4085], ["O", 0.183, 0.9753, 0.5649], ["Ca", 0.5761, 0.1626, 0.5058], ["Ca", 0.2472, 0.7645, 0.9256], ["O", 0.4423, 0.5297, 0.5279], ["Ca", 0.4919, 0.365, 0.5627], ["O", 0.9872, 0.0753, 0.6303], ["O", 0.4746, 0.9452, 0.3835], ["O", 0.526, 0.7354, 0.9621], ["O", 0.1502, 0.6118, 0.3683], ["O", 0.662, 0.3384, 0.5217], ["O", 0.9275, 0.0793, 0.4067], ["O", 0.4076, 0.8637, 0.901], ["O", 0.1924, 0.6625, 0.4467], ["Ca", 0.0146, 0.9086, 0.5992], ["Ca", 0.5637, 0.7402, 0.8784], ["O", 0.1847, 0.2044, 0.3952], ["Ca", 0.7883, 0.3827, 0.566], ["O", 0.7341, 0.7082, 0.9045], ["O", 0.5229, 0.4508, 0.9092], ["Ca", 0.0657, 0.5323, 0.9342], ["Ca", 0.0844, 0.0762, 0.6794], ["O", 0.5502, 0.2188, 0.4488], ["Ca", 0.8835, 0.904, 0.4462], ["O", 0.3681, 0.4385, 0.6009], ["Ca", 0.8744, 0.2796, 0.823], ["Ca", 0.5049, 0.5143, 0.9623], ["Ca", 0.0449, 0.5721, 0.4752], ["O", 0.0022, 0.9925, 0.4843], ["O", 0.3487, 0.9141, 0.9779], ["O", 0.1301, 0.6442, 0.98], ["Ca", 0.2328, 0.2482, 0.8649], ["O", 0.3721, 0.3706, 0.3752], ["Ca", 0.5264, 0.0166, 0.4319], ["O", 0.7034, 0.0007, 0.4702], ["Ca", 0.3026, 0.5469, 0.4099], ["O", 0.6632, 0.7309, 0.513], ["O", 0.5867, 0.8679, 0.8343], ["O", 0.9553, 0.3683, 0.607], ["O", 0.1328, 0.5709, 0.5996], ["O", 0.3412, 0.2102, 0.9134], ["Ca", 0.2978, 0.8392, 0.4467], ["Ca", 0.5855, 0.6299, 0.5556], ["O", 0.9689, 0.4957, 0.3977], ["O", 0.8885, 0.1763, 0.545], ["O", 0.1519, 0.2859, 0.5486], ["Ca", 0.5222, 0.4187, 0.4863], ["Ca", 0.9382, 0.7511, 0.8981], ["Ca", 0.2776, 0.0225, 0.9122], ["Ca", 0.0685, 0.476, 0.8555], ["Ca", 0.0575, 0.7207, 0.4084], ["Ca", 0.4554, 0.9905, 0.8581], ["O", 0.2066, 0.5299, 0.6747], ["O", 0.4753, 0.0179, 0.5336], ["O", 0.9589, 0.4344, 0.5051], ["O", 0.9375, 0.7743, 0.958], ["Ca", 0.3283, 0.6334, 0.4902], ["O", 0.8866, 0.9049, 0.8665], ["Ca", 0.1099, 0.8791, 0.5199], ["Ca", 0.7354, 0.7351, 0.9593], ["Ca", 0.1333, 0.3685, 0.7086], ["O", 0.9254, 0.5343, 0.8918]]}, "structure_after_r2scan": {"lattice_angstrom": [[11.336, 0.0, 0.0], [0.0, 11.336, 0.0], [0.0, 0.0, 40.111]], "sites_fractional": [["Ga", 0.9894, 0.9717, 0.3763], ["Ga", 0.2576, 0.2641, 0.3574], ["Ga", 0.0219, 0.5174, 0.354], ["Ga", 0.2394, 0.7304, 0.3495], ["Ga", 0.5369, 0.0272, 0.3504], ["Ga", 0.7295, 0.2338, 0.3527], ["Ga", 0.4654, 0.4778, 0.3492], ["Ga", 0.7754, 0.7714, 0.3594], ["As", 0.1226, 0.3699, 0.3193], ["As", 0.3753, 0.1281, 0.3195], ["As", 0.1191, 0.884, 0.3226], ["As", 0.3734, 0.6236, 0.3138], ["As", 0.6192, 0.3734, 0.3175], ["As", 0.8829, 0.1182, 0.3236], ["As", 0.6409, 0.8761, 0.3188], ["As", 0.8737, 0.6258, 0.3205], ["Ga", 0.9941, 0.2436, 0.2844], ["Ga", 0.2484, 0.9988, 0.2843], ["Ga", 0.0007, 0.7537, 0.2846], ["Ga", 0.2445, 0.4951, 0.2819], ["Ga", 0.4972, 0.2491, 0.2821], ["Ga", 0.7602, 0.0069, 0.2836], ["Ga", 0.5069, 0.7541, 0.2828], ["Ga", 0.7498, 0.5006, 0.2835], ["As", 0.125, 0.125, 0.2473], ["As", 0.375, 0.375, 0.2473], ["As", 0.125, 0.625, 0.2473], ["As", 0.375, 0.875, 0.2473], ["As", 0.625, 0.125, 0.2473], ["As", 0.875, 0.375, 0.2473], ["As", 0.625, 0.625, 0.2473], ["As", 0.875, 0.875, 0.2473], ["Ga", 0.0, 0.0, 0.212], ["Ga", 0.25, 0.25, 0.212], ["Ga", 0.0, 0.5, 0.212], ["Ga", 0.25, 0.75, 0.212], ["Ga", 0.5, 0.0, 0.212], ["Ga", 0.75, 0.25, 0.212], ["Ga", 0.5, 0.5, 0.212], ["Ga", 0.75, 0.75, 0.212], ["As", 0.125, 0.375, 0.1766], ["As", 0.375, 0.125, 0.1766], ["As", 0.125, 0.875, 0.1766], ["As", 0.375, 0.625, 0.1766], ["As", 0.625, 0.375, 0.1766], ["As", 0.875, 0.125, 0.1766], ["As", 0.625, 0.875, 0.1766], ["As", 0.875, 0.625, 0.1766], ["Ga", 0.0, 0.25, 0.1413], ["Ga", 0.25, 0.0, 0.1413], ["Ga", 0.0, 0.75, 0.1413], ["Ga", 0.25, 0.5, 0.1413], ["Ga", 0.5, 0.25, 0.1413], ["Ga", 0.75, 0.0, 0.1413], ["Ga", 0.5, 0.75, 0.1413], ["Ga", 0.75, 0.5, 0.1413], ["As", 0.125, 0.125, 0.106], ["As", 0.375, 0.375, 0.106], ["As", 0.125, 0.625, 0.106], ["As", 0.375, 0.875, 0.106], ["As", 0.625, 0.125, 0.106], ["As", 0.875, 0.375, 0.106], ["As", 0.625, 0.625, 0.106], ["As", 0.875, 0.875, 0.106], ["Ga", 0.9946, 0.0011, 0.0696], ["Ga", 0.2505, 0.2533, 0.0709], ["Ga", 0.0012, 0.5001, 0.0701], ["Ga", 0.244, 0.7547, 0.0699], ["Ga", 0.4994, 0.9995, 0.0712], ["Ga", 0.7532, 0.2471, 0.0706], ["Ga", 0.5074, 0.4972, 0.0694], ["Ga", 0.7485, 0.7473, 0.0687], ["As", 0.1364, 0.3836, 0.0337], ["As", 0.3722, 0.1254, 0.0371], ["As", 0.1093, 0.8744, 0.0329], ["As", 0.379, 0.6345, 0.0353], ["As", 0.6387, 0.369, 0.0335], ["As", 0.8706, 0.1224, 0.0314], ["As", 0.6189, 0.8788, 0.0334], ["As", 0.8732, 0.6131, 0.0331], ["Ga", 0.0127, 0.2501, 0.0014], ["Ga", 0.2357, 0.0123, 0.0025], ["Ga", 0.0027, 0.7258, 0.996], ["Ga", 0.2405, 0.5388, 0.9987], ["Ga", 0.518, 0.227, 0.0027], ["Ga", 0.7176, 0.0175, 0.9949], ["Ga", 0.4562, 0.7924, 0.9991], ["Ga", 0.796, 0.4529, 0.9944], ["O", 0.9245, 0.8572, 0.5484], ["O", 0.492, 0.7947, 0.4479], ["Ca", 0.9049, 0.8012, 0.6899], ["O", 0.3041, 0.8158, 0.5077], ["Ca", 0.4891, 0.5471, 0.6265], ["O", 0.3092, 0.4264, 0.8437], ["Ca", 0.8824, 0.6545, 0.7709], ["Ca", 0.7633, 0.5195, 0.3973], ["O", 0.5968, 0.111, 0.978], ["O", 0.196, 0.0691, 0.8539], ["O", 0.9835, 0.9491, 0.7163], ["Ca", 0.5195, 0.2398, 0.9209], ["O", 0.4253, 0.7083, 0.5868], ["O", 0.3067, 0.7668, 0.3897], ["O", 0.7731, 0.9409, 0.9577], ["O", 0.3513, 0.4361, 0.4543], ["O", 0.5039, 0.5733, 0.6806], ["Ca", 0.3427, 0.5498, 0.7109], ["Ca", 0.8442, 0.6974, 0.525], ["Ca", 0.6184, 0.6146, 0.7207], ["Ca", 0.5454, 0.7414, 0.7978], ["O", 0.1455, 0.6401, 0.8987], ["Ca", 0.9662, 0.2862, 0.4036], ["O", 0.7444, 0.7436, 0.7978], ["O", 0.7084, 0.4082, 0.8531], ["Ca", 0.2872, 0.5822, 0.5674], ["O", 0.4511, 0.3121, 0.9697], ["O", 0.664, 0.4862, 0.4475], ["Ca", 0.7696, 0.0056, 0.903], ["Ca", 0.924, 0.0926, 0.7498], ["Ca", 0.5069, 0.751, 0.3915], ["O", 0.1647, 0.5621, 0.5193], ["Ca", 0.5226, 0.861, 0.5006], ["O", 0.8952, 0.7108, 0.4646], ["Ca", 0.0003, 0.2363, 0.5027], ["O", 0.1801, 0.2115, 0.4788], ["O", 0.1309, 0.2572, 0.6615], ["O", 0.8498, 0.5653, 0.5645], ["O", 0.6149, 0.463, 0.5903], ["O", 0.2508, 0.4319, 0.7464], ["O", 0.9339, 0.1089, 0.9113], ["Ca", 0.1659, 0.6784, 0.6422], ["Ca", 0.8407, 0.0063, 0.5199], ["Ca", 0.5158, 0.4376, 0.8526], ["Ca", 0.749, 0.1511, 0.4299], ["O", 0.9, 0.8371, 0.3817], ["O", 0.1044, 0.89, 0.93], ["Ca", 0.4971, 0.9596, 0.9423], ["Ca", 0.7229, 0.4969, 0.9062], ["O", 0.0104, 0.2893, 0.8536], ["Ca", 0.2764, 0.9863, 0.3846], ["O", 0.5391, 0.6205, 0.8394], ["O", 0.9884, 0.7596, 0.6402], ["Ca", 0.9327, 0.2566, 0.6533], ["Ca", 0.9244, 0.5791, 0.6137], ["O", 0.7617, 0.319, 0.3911], ["O", 0.2967, 0.5041, 0.957], ["O", 0.9141, 0.5264, 0.8134], ["Ca", 0.2474, 0.376, 0.5068], ["Ca", 0.2934, 0.5012, 0.8986], ["O", 0.1474, 0.3706, 0.912], ["Ca", 0.553, 0.3624, 0.4119], ["Ca", 0.1846, 0.4012, 0.6273], ["O", 0.6291, 0.1302, 0.3749], ["Ca", 0.9795, 0.0028, 0.9559], ["O", 0.3201, 0.0279, 0.4385], ["O", 0.4623, 0.6167, 0.758], ["O", 0.5821, 0.0652, 0.9], ["Ca", 0.9616, 0.3001, 0.9085], ["Ca", 0.3351, 0.4996, 0.7896], ["O", 0.1282, 0.1348, 0.9802], ["O", 0.893, 0.2517, 0.4539], ["O", 0.4048, 0.2632, 0.5161], ["O", 0.7059, 0.5203, 0.9622], ["O", 0.5116, 0.5462, 0.3883], ["Ca", 0.2603, 0.2868, 0.9525], ["O", 0.8622, 0.1046, 0.8042], ["Ca", 0.6755, 0.6853, 0.4561], ["Ca", 0.3271, 0.2309, 0.4432], ["Ca", 0.7544, 0.6097, 0.8415], ["O", 0.8102, 0.6665, 0.7197], ["Ca", 0.0344, 0.4647, 0.5542], ["Ca", 0.3535, 0.8804, 0.5617], ["Ca", 0.272, 0.1235, 0.5278], ["Ca", 0.0227, 0.1836, 0.5829], ["Ca", 0.7842, 0.3824, 0.4816], ["Ca", 0.7588, 0.9262, 0.8218], ["O", 0.9214, 0.3593, 0.9752], ["O", 0.7054, 0.7126, 0.3971], ["Ca", 0.9943, 0.0762, 0.8507], ["O", 0.9655, 0.2228, 0.7109], ["Ca", 0.1006, 0.0787, 0.443], ["O", 0.1034, 0.914, 0.4085], ["O", 0.1714, 0.9709, 0.5646], ["Ca", 0.5663, 0.1572, 0.5063], ["Ca", 0.248, 0.7635, 0.9376], ["O", 0.4285, 0.5208, 0.5282], ["Ca", 0.4748, 0.3584, 0.5636], ["O", 0.9727, 0.0731, 0.6307], ["O", 0.4709, 0.9465, 0.3841], ["O", 0.5184, 0.7443, 0.959], ["O", 0.1453, 0.6116, 0.3678], ["O", 0.652, 0.3324, 0.522], ["O", 0.9235, 0.0772, 0.4061], ["O", 0.3809, 0.8819, 0.9019], ["O", 0.1858, 0.655, 0.4461], ["Ca", 0.998, 0.9066, 0.5992], ["Ca", 0.5365, 0.7573, 0.8792], ["O", 0.1866, 0.1969, 0.3941], ["Ca", 0.7749, 0.3756, 0.5665], ["O", 0.7123, 0.6955, 0.8979], ["O", 0.5054, 0.4462, 0.9077], ["Ca", 0.0461, 0.5366, 0.9389], ["Ca", 0.0703, 0.076, 0.6799], ["O", 0.5443, 0.2134, 0.4489], ["Ca", 0.8781, 0.902, 0.4459], ["O", 0.3524, 0.4376, 0.6013], ["Ca", 0.8519, 0.3252, 0.8226], ["Ca", 0.4993, 0.5071, 0.9611], ["Ca", 0.0367, 0.5667, 0.4746], ["O", 0.9981, 0.988, 0.4844], ["O", 0.3424, 0.906, 0.9804], ["O", 0.1385, 0.6506, 0.9823], ["Ca", 0.2136, 0.26, 0.8644], ["O", 0.3686, 0.3701, 0.374], ["Ca", 0.5185, 0.009, 0.434], ["O", 0.7008, 0.9944, 0.4694], ["Ca", 0.2984, 0.5444, 0.4092], ["O", 0.6528, 0.7191, 0.5122], ["O", 0.5609, 0.8934, 0.8359], ["O", 0.9481, 0.3668, 0.607], ["O", 0.1182, 0.5743, 0.5993], ["O", 0.3381, 0.1787, 0.9104], ["Ca", 0.2876, 0.8342, 0.4467], ["Ca", 0.5778, 0.6183, 0.5555], ["O", 0.9641, 0.4929, 0.3968], ["O", 0.8813, 0.1727, 0.545], ["O", 0.1415, 0.2829, 0.5479], ["Ca", 0.5135, 0.413, 0.4872], ["Ca", 0.9797, 0.7733, 0.8999], ["Ca", 0.2231, 0.0141, 0.9046], ["Ca", 0.0438, 0.4943, 0.857], ["Ca", 0.0481, 0.7157, 0.4085], ["Ca", 0.4424, 0.0157, 0.8628], ["O", 0.186, 0.5276, 0.6748], ["O", 0.4628, 0.0116, 0.5329], ["O", 0.9473, 0.4331, 0.5052], ["O", 0.9295, 0.722, 0.9554], ["Ca", 0.3183, 0.627, 0.4902], ["O", 0.8822, 0.9071, 0.8647], ["Ca", 0.0997, 0.8702, 0.5205], ["Ca", 0.7298, 0.7285, 0.9533], ["Ca", 0.1209, 0.3655, 0.7088], ["O", 0.9163, 0.4987, 0.8985]]}, "definitions": "The barrier for holes is the channel's valence edge less the insulator's, and that for electrons is the insulator's conduction edge less the channel's. By our own rule, the glass's valence edge passes over one filled level for every 20 anions, which in oxides usually puts it 0.2 to 0.7 eV under the highest, and with nitrogen can put it further. Its conduction edge passes over up to as many empty levels that are spread over fewer than ten atoms.", "run_times": ["r²SCAN and HSE06 on the channel's crystal in our DFT code (8 atoms): 46 s on 16 vCPUs (Intel Xeon).", "melt, quench and vibrations of the glass with PET-MAD, 6 runs (112 atoms): 1,870 to 2,284 s each on 4 vCPUs (AMD EPYC).", "r²SCAN relaxation of the glass in our DFT code, 6 runs (112 atoms): 133 to 741 s each on 16 vCPUs (AMD EPYC).", "levels of the glass in our DFT code, once with HSE06 and twice with dielectric-dependent PBE0, 6 runs (112 atoms): 326 to 710 s each on 16 vCPUs (AMD EPYC, Intel Xeon).", "melt and quench of the insulator on the channel with PET-MAD, 10 runs (242 atoms): 567 to 1,224 s each on 16 vCPUs (AMD EPYC, Intel Xeon).", "r²SCAN relaxation of the stack in our DFT code, 10 runs (242 atoms): 323 to 1,012 s each on 16 vCPUs (AMD EPYC, Intel Xeon)."]}